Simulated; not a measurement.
{"formula": "Ba3Al4O9", "space_group": "P-1", "property": "band gap under pressure", "method": {"name": "r²SCAN, from cells of slightly less and more volume with the shape and atoms relaxed, at 0 K", "program": "dft", "known_error": "In our tests of r²SCAN on nine mostly stiff crystals without moments, the gap's dE/d ln V was on average 1.0 eV from the measured one and its dE/dP 7 meV per GPa, though a soft crystal's error per GPa can be many times that."}, "notes": ["The remaining notes are on the crystal's structure and ground state.", "The gap in r²SCAN is typically 20 to 30% too narrow, by our tests."], "values": {"gap_slope_with_pressure_meV_per_GPa": 45.7, "gap_slope_with_log_volume_eV": -3.8, "least_direct_gap_slope_with_log_volume_eV": -4.06, "hydrostatic_bulk_modulus_GPa": 83.0}, "structure": {"cell": {"a": 6.934, "b": 8.154, "c": 9.764, "alpha": 85.05, "beta": 73.61, "gamma": 73.7}, "sites": [["Ba", "2i", 0.0485, 0.0545, 0.1945], ["Ba", "2i", 0.1764, 0.5607, 0.1523], ["Ba", "2i", 0.3032, 0.2176, 0.4627], ["Al", "2i", 0.2607, 0.7221, 0.433], ["Al", "2i", 0.3338, 0.5581, 0.7323], ["Al", "2i", 0.414, 0.1848, 0.8057], ["Al", "2i", 0.4339, 0.8225, 0.9112], ["O", "2i", 0.0386, 0.7902, 0.371], ["O", "2i", 0.2044, 0.6995, 0.6196], ["O", "2i", 0.2317, 0.382, 0.7913], ["O", "2i", 0.2809, 0.0292, 0.8796], ["O", "2i", 0.2953, 0.6813, 0.8825], ["O", "2i", 0.3101, 0.2308, 0.1939], ["O", "2i", 0.3985, 0.5183, 0.3546], ["O", "2i", 0.4162, 0.7982, 0.0947], ["O", "2i", 0.4236, 0.8656, 0.3731]], "relaxed_in": "r²SCAN", "starting_structure": "a guess, made by putting other elements into another crystal's structure, and relaxing or resizing it with learned potentials"}, "ground_state": {"method": "r²SCAN", "program": "dft", "energy_above_hull_meV_per_atom": 0, "band_gap_eV": 4.42, "magnetic_order": "none"}, "notes_on_the_results": {"notes": ["With 2% less and more volume (steps of 0.02 in ln V), and the shape and atoms relaxed, the pressure changes by +1.73 and −1.60 GPa, which is a bulk modulus of 83.0 GPa. Each 1% of volume changes a by 0.34%, b by 0.36% and c by 0.32%, and the angles too.", "The r²SCAN gap changes by +74 meV when squeezed and by −77 meV when stretched, so dE/d ln V is −3.80 eV and dE/dP is 45.7 meV per GPa.", "The least direct gap changes by +80 meV when squeezed and by −82 meV when stretched, so its dE/d ln V is −4.06 eV and its dE/dP is 48.8 meV per GPa."]}, "run_times": {"this_property": ["r²SCAN relaxation in a fixed cell, 9 runs (32 atoms, 90 k-points): from 28 s (3 steps) to 69 s (6 steps) on 16 vCPUs (AMD EPYC), summing to 7.2 min.", "r²SCAN single point with band energies, 3 runs (32 atoms, 24 k-points, bands at 50 k-points): 12 to 15 s each on 16 vCPUs (AMD EPYC), summing to 41 s.", "Together these used 2.1 vCPU-hours."]}}